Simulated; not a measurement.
{"formula": "Cs3ReO5", "space_group": "Cmcm", "property": "spin–orbit splittings at the band edges", "method": {"name": "r²SCAN with spin–orbit coupling", "program": "dft", "known_error": "In our tests on 11 semiconductors with no atom heavier than tellurium, r²SCAN's split-off energies were typically 5% under the measured ones (in Carrier and Wei, arXiv:cond-mat/0403409), while its gaps are usually too narrow, and its spin splittings have had only one test against measurement (Sakano et al., arXiv:1205.3005)."}, "notes": ["The bands, and so the gap, were made self-consistent with spin–orbit coupling, with no atom moved.", "The crystal has an inversion, which with time reversal keeps every level twofold, so no band's spins are split.", "Coordinates of k are in the reciprocal axes of the conventional cell.", "The remaining notes are on the crystal's structure and ground state.", "The gap in r²SCAN is typically 20 to 30% too narrow, by our tests."], "structure": {"cell": {"a": 9.739, "b": 8.764, "c": 9.137}, "sites": [["Cs", "4c", 0, 0.1986, 0.25], ["Cs", "8e", 0.2684, 0, 0], ["Re", "4c", 0, 0.7442, 0.25], ["O", "4c", 0, 0.5395, 0.25], ["O", "8f", 0, 0.1587, 0.5772], ["O", "8g", 0.1901, 0.7498, 0.25]], "relaxed_in": "r²SCAN", "starting_structure": "a calculated one from the Materials Cloud three-dimensional crystals database, as copied in the data set Massive Atomic Diversity"}, "values": {"r²SCAN_gap_without_the_coupling_eV": 3.08, "r²SCAN_gap_with_the_coupling_eV": 3.03, "valence_top_at": "near k = (0, 0.33, 0)", "conduction_bottom_at": "Γ", "valence_spin_splitting_meV": 0, "valence_spin_splitting_coefficient_α_eV_Å": 0, "conduction_spin_splitting_meV": 0, "conduction_spin_splitting_coefficient_α_eV_Å": 0}, "ground_state": {"method": "r²SCAN", "program": "dft", "energy_above_hull_meV_per_atom": 0, "magnetic_order": "none"}, "notes_on_the_results": {"notes": ["Without the coupling, neither edge is a threefold level that lies clear of the other bands, so no split-off energy is given."]}, "run_times": {"this_property": ["r²SCAN+SOC single point with band energies (18 atoms, 32 k-points, with a search for the band edges over many further k-points): 21 s on 16 vCPUs (AMD EPYC)."]}}